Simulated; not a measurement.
{"formula": "LaNi2Sb2", "space_group": "P4/nmm", "property": "Mössbauer parameters", "of": {"nucleus": "121Sb"}, "method": {"name": "r²SCAN", "program": "dft", "known_error": "In our tests its isomer shifts missed 16 measured ones by 0.5 mm/s on average, and its quadrupole couplings missed 83 measured ones of various elements, three of them Sb's, by 10% in the median."}, "notes": ["The parameters are for atoms at rest. Velocities are for the γ ray of 37.13 keV. The coupling is eQVzz, for the ground level's tabulated quadrupole moment Q of −543 mb (Stone, IAEA, INDC(NDS)-0833, 2021). A site's number counts its element's sites in the structure's order.", "The isomer shift is against InSb, from the density at the nucleus by a straight line that is fitted to the measured shifts of 16 sites. In our tests that line put InSb itself at +0.47 mm/s, and not at zero. How well it ranks similar crystals hasn't been tested.", "Spin–orbit coupling is left out, which can move the gradients at and beside Sb. In our tests it moved some heavy elements' by next to nothing, and Bi's in Bi₂Se₃ by over half."], "caution": "The crystal's structure or ground state is in some doubt; see the notes after the results.", "values": {"sites": {"Sb1": {"isomer_shift_mm_per_s": 0.3, "quadrupole_coupling_mm_per_s": 8.52, "Vzz_1e21_V_per_m2": -19.4, "asymmetry": 0, "Vzz_axis": "along c"}, "Sb2": {"isomer_shift_mm_per_s": 2.18, "quadrupole_coupling_mm_per_s": -0.57, "Vzz_1e21_V_per_m2": 1.3, "asymmetry": 0, "Vzz_axis": "along c (towards a neighbouring Ni)"}}, "mean_isomer_shift_mm_per_s": 1.24}, "structure": {"origin_choice": 2, "cell": {"a": 4.499, "c": 10}, "sites": [["La", "2c", 0.25, 0.25, 0.2381], ["Ni", "2a", 0.75, 0.25, 0], ["Ni", "2c", 0.25, 0.25, 0.6207], ["Sb", "2b", 0.75, 0.25, 0.5], ["Sb", "2c", 0.25, 0.25, 0.8744]], "relaxed_in": "r²SCAN", "starting_structure": "a calculated one from the Open Quantum Materials Database"}, "ground_state": {"method": "r²SCAN", "program": "dft", "energy_above_hull_meV_per_atom": 0, "magnetic_order": "none"}, "notes_on_the_results": {"notes": ["By Löwdin's projections, Sb1's valence shell holds 1.63 s and 3.52 p electrons, of which the p orbital along the axis of Vzz holds 1.32 electrons, and the two across it 1.10 each on average; Sb2's valence shell holds 1.54 s and 3.77 p electrons, of which the p orbital along the axis of Vzz holds 1.25 electrons, and the two across it 1.26 each on average. These counts move charge from anions to cations, so they compare only between sites with like neighbours, and to about 0.03 electron. In our tests such counts followed large changes of a gradient, but not always those of about 10%. In a few test crystals an s electron was worth about −19 mm/s of shift, and a p electron +1.", "The remaining notes are on the crystal's structure and ground state.", "Learned potentials relaxed some other structures of this formula and put them higher, and DFT didn't calculate them, so one may still be lower."]}, "run_times": {"this_property": ["r²SCAN single point with electric field gradients, 2 runs (10 atoms): 15 s (968 k-points) and 23 s (1,960 k-points) on 16 vCPUs (AMD EPYC).", "r²SCAN single point (10 atoms, 432 k-points): 35 s on 4 vCPUs (AMD EPYC).", "Together these used 12 vCPU-minutes."]}}